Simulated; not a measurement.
{"formula": "La3RhO6", "space_group": "R-3", "property": "spin–orbit splittings at the band edges", "method": {"name": "r²SCAN with spin–orbit coupling", "program": "dft", "known_error": "In our tests on 11 semiconductors with no atom heavier than tellurium, r²SCAN's split-off energies were typically 5% under the measured ones (in Carrier and Wei, arXiv:cond-mat/0403409), while its gaps are usually too narrow, and its spin splittings have had only one test against measurement (Sakano et al., arXiv:1205.3005)."}, "notes": ["The bands, and so the gap, were made self-consistent with spin–orbit coupling, with no atom moved.", "The crystal has an inversion, which with time reversal keeps every level twofold, so no band's spins are split.", "Coordinates of k are in the reciprocal axes of the conventional cell.", "The remaining notes are on the crystal's structure and ground state.", "In our tests on compounds of Rh, Ir, Pd, Pt or Au with oxygen or a halogen, the gap in r²SCAN was typically 30 to 50% narrower than HSE06's, which may itself be too wide."], "structure": {"cell": {"a": 10.173, "c": 10.376}, "sites": [["La", "18f", 0.0477, 0.2686, 0.1805], ["Rh", "3a", 0, 0, 0], ["Rh", "3b", 0, 0, 0.5], ["O", "18f", 0.0308, 0.194, 0.904], ["O", "18f", 0.0394, 0.1989, 0.3992]], "relaxed_in": "r²SCAN", "starting_structure": "a calculated one from the Alexandria database"}, "values": {"r²SCAN_gap_without_the_coupling_eV": 1.72, "r²SCAN_gap_with_the_coupling_eV": 1.67, "valence_top_at": "Γ", "conduction_bottom_at": "zone-boundary point k = (0.5, 0, 0.5)", "valence_split_off_energy_eV": 0.19, "valence_spin_splitting_meV": 0, "valence_spin_splitting_coefficient_α_eV_Å": 0, "conduction_spin_splitting_meV": 0, "conduction_spin_splitting_coefficient_α_eV_Å": 0}, "ground_state": {"method": "r²SCAN", "program": "dft", "energy_above_hull_meV_per_atom": 61, "magnetic_order": "none"}, "notes_on_the_results": {"notes": ["Without the coupling, the valence edge at Γ has three levels within 132 meV. With it, the second pair of levels there lies 208 meV lower than the first, and the third 244 meV lower. That fits one threefold level which the crystal field has split, with a split-off energy of 189 meV, though the levels' orbitals weren't examined. The coupling has the reverse of its sign in p orbitals, so papers often give this energy a minus sign.", "Without the coupling, the conduction edge isn't a threefold level that lies clear of the other bands, so it gets no split-off energy."]}, "run_times": {"this_property": ["r²SCAN+SOC single point with band energies (20 atoms, 54 k-points, with a search for the band edges over many further k-points): 22 s on 16 vCPUs (AMD EPYC)."]}}